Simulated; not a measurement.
{"formula": "SbSBr", "space_group": "Pnma", "property": "relaxed structure and ground state", "method": {"name": "PBEsol", "program": "VASP 6.6.1", "in_general": "The crystal is relaxed with density functional theory in VASP, a plane-wave PAW code, using PBEsol, a GGA functional, with spin. DFT starts from a learned potential's guess (PET-MAD or PET-OMat) where that lies near the starting structure, and from the starting structure too where the guess goes far. A few collinear magnetic orders are tried wherever a moment survives, and the relaxation keeps the starting symmetry unless such an order lowers it. All this is at 0 K, for perfectly ordered crystals, without zero-point energy, spin–orbit coupling, a Hubbard U or long-range dispersion forces. VASP gives the energies, forces and stresses, and our own optimiser moves the atoms and the cell, with the stress corrected for the finite cutoff."}, "structure": {"cell": {"a": 8.147, "b": 3.912, "c": 9.893}, "sites": [["Sb", "4c", 0.1212, 0.25, 0.1327], ["S", "4c", 0.3332, 0.25, 0.4553], ["Br", "4c", 0.0229, 0.25, 0.682]], "relaxed_in": "PBEsol", "starting_structure": "a measured one from the Crystallography Open Database", "before_relaxation": {"space_group": "Pnma", "cell": {"a": 8.178, "b": 3.934, "c": 9.7}, "sites": [["Sb", "4c", 0.1231, 0.25, 0.1321], ["S", "4c", 0.337, 0.25, 0.4518], ["Br", "4c", 0.0132, 0.25, 0.6768]]}}, "values": {"volume_Å3_per_atom": 26.27, "density_g_per_cm3": 4.92, "formation_energy_eV_per_atom": -0.459, "band_gap_eV": 1.59, "least_direct_gap_eV": 1.71, "magnetic_order": "none"}, "measured": ["Measured at an unlisted temperature: a = 8.178 Å, b = 3.934 Å and c = 9.700 Å (Inushima, Journal of Physics and Chemistry of Solids 60, 587, 1999; COD 1521208). The relaxed volume is 1.0% larger. In the measured cell, the relaxed fractional coordinates put every atom within 0.10 Å of its measured place."], "notes_on_the_results": {"notes": ["Relaxed SbSBr: space group Pnma, 12 atoms in the primitive cell, 26.27 Å³ per atom, 4.92 g/cm³", "Neighbours: Sb has 3 S (1 at 2.50 and 2 at 2.65 Å) and 2 Br at 2.93 Å. S has 3 Sb (1 at 2.50 and 2 at 2.65 Å). Br has 2 Sb at 2.93 Å (84° apart). The shortest Sb–Sb distance is 3.82 Å.", "The strongest bonds, judged by their lengths, form chains, and the shortest contact between those is S–Br at 3.38 Å.", "Formation energy: −0.459 eV per atom, from rhombohedral Sb (space group R-3m), orthorhombic S₈ (space group Fddd) and solid Br₂ (space group Cmce).", "Magnetism: no moments survive from a start with parallel spins.", "Band gap (PBEsol): 1.59 eV, indirect, from a point near k = (0, 0.23, 0) to a point near k = (0.25, 0, 0.33). The least direct gap is 1.71 eV, at a point near k = (0.21, 0, 0.32). Here k is in the reciprocal axes of the conventional cell."]}, "run_times": {"this_calculation": ["VASP, PBEsol single point (12 atoms, 16 k-points, spin-polarised, light settings): 35 s on 16 vCPUs (Intel Xeon).", "The learned potential PET-OMat, finite-difference Hessian to precondition DFT's relaxation, 2 runs (12 atoms): 7 to 9 s each on 4 vCPUs (AMD EPYC).", "VASP, PBEsol relaxation, 2 runs (12 atoms): 2.9 min (16 k-points, 6 steps) and 2.9 min (72 k-points, 3 steps) on 16 vCPUs.", "VASP, PBEsol single point with band energies (12 atoms, 36 k-points, bands at 115 k-points): 4.5 min on 16 vCPUs (Intel Xeon).", "Together these used 2.9 vCPU-hours."]}}